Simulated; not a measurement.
{"formula": "MgAuO2", "space_group": "Cmmm", "property": "phonon spectrum", "method": {"name": "harmonic phonons by finite displacements in r²SCAN", "program": "The DFT code for the forces and phonopy 4.13 for the interpolation, with our own scripts for the force constants and sums", "known_error": "In our tests on crystals that r²SCAN makes metals without moments, the entropy at 298 K was typically 2% from the measured one and at worst 13% too low (13 crystals), the highest optical frequency at Γ, without any longitudinal shift, typically 4% and at worst 14% (14), and the zone's boundary wasn't tested."}, "notes": ["The force constants are from frozen waves at 9 distinct wavevectors, on a superlattice that is at least 11 Å across.", "The electrons are smeared by 0.15 eV, which weakens any anomaly that comes from the Fermi surface.", "The sums over the modes are given whether or not the crystal survives to each temperature, and leave out anharmonicity, thermal expansion and the electrons' part.", "The k-points can move a metal's low modes far: in our tests a denser mesh raised one by half in one metal, and made a large imaginary one real in another.", "An instability that the Fermi surface causes between the calculated wavevectors could be missed, as could a weak one to a uniform strain.", "The Debye temperature is that of a Debye spectrum with the same mean frequency, and can lie far from the usual one, which rests on the sound waves.", "The dispersion's lines are in the reciprocal axes of the conventional cell, and run from Γ up to the wave that doubles the primitive cell. A point with * is interpolated, which is least sure for the lowest branches, and can make a real mode imaginary.", "Wavevectors q are in the reciprocal axes of the conventional cell. After ≡ comes the shortest equivalent one.", "The values leave out spin–orbit coupling."], "caution": "Some of these results are doubtful; see the notes after them.", "values": {"has_imaginary_modes": false, "highest_frequency_cm-1": 693, "optical_frequencies_at_gamma_cm-1": [73, 119, 139, 150, 156, 156, 237, 260, 296, 325, 326, 339, 399, 423, 460, 473, 500, 505, 610, 640, 676], "frequencies_at_zone_boundary_cm-1": {"q = (1/2, 1/2, 0)": [55, 56, 88, 92, 119, 122, 143, 150, 262, 263, 269, 282, 312, 314, 342, 350, 429, 475, 495, 496, 498, 610, 633, 678], "q = (1, 0, 0) ≡ (0, 1, 0)": [57, 67, 72, 85, 99, 126, 132, 156, 159, 195, 293, 297, 298, 307, 369, 433, 442, 443, 492, 493, 495, 609, 617, 693], "q = (0, 0, 1/2)": [84, 98, 101, 136, 157, 158, 196, 224, 250, 282, 290, 350, 357, 382, 400, 420, 421, 429, 441, 454, 507, 570, 598, 658], "q = (1, 0, 1/2) ≡ (0, 1, 1/2)": [89, 96, 99, 140, 154, 159, 198, 231, 249, 264, 296, 333, 360, 361, 374, 409, 421, 433, 475, 481, 497, 562, 606, 656], "q = (1/2, 1/2, 1/2)": [97, 101, 116, 135, 152, 202, 211, 230, 263, 277, 311, 325, 347, 355, 384, 396, 405, 448, 451, 470, 529, 562, 596, 658]}, "dispersion_cm-1": {"(ζ, 0, 0)": {"ζ = 0": [0, 0, 0, 73, 119, 139, 150, 156, 156, 237, 260, 296, 325, 326, 339, 399, 423, 460, 473, 500, 505, 610, 640, 676], "ζ = 1/4*": [23, 28, 73, 73, 120, 140, 150, 150, 194, 263, 267, 290, 318, 321, 347, 359, 435, 461, 480, 498, 509, 610, 634, 678], "ζ = 1/2*": [41, 58, 72, 114, 119, 121, 139, 152, 261, 270, 271, 281, 312, 312, 322, 363, 439, 463, 496, 498, 504, 609, 624, 683], "ζ = 3/4*": [53, 72, 83, 85, 121, 130, 148, 154, 165, 229, 293, 300, 302, 302, 369, 382, 436, 465, 495, 495, 502, 609, 618, 690], "ζ = 1": [57, 67, 72, 85, 99, 126, 132, 156, 159, 195, 293, 297, 298, 307, 369, 433, 442, 443, 492, 493, 495, 609, 617, 693]}, "(0, ζ, 0)": {"ζ = 0": [0, 0, 0, 73, 119, 139, 150, 156, 156, 237, 260, 296, 325, 326, 339, 399, 423, 460, 473, 500, 505, 610, 640, 676], "ζ = 1/4*": [16, 22, 46, 71, 117, 136, 147, 154, 156, 226, 264, 310, 323, 325, 332, 405, 423, 466, 471, 499, 502, 610, 640, 677], "ζ = 1/2*": [33, 44, 65, 86, 113, 123, 141, 154, 156, 210, 273, 312, 317, 320, 339, 416, 427, 463, 478, 497, 498, 610, 634, 682], "ζ = 3/4*": [52, 59, 63, 101, 102, 121, 131, 156, 157, 199, 286, 299, 308, 312, 360, 426, 436, 451, 487, 495, 496, 609, 623, 689], "ζ = 1": [57, 67, 72, 85, 99, 126, 132, 156, 159, 195, 293, 297, 298, 307, 369, 433, 442, 443, 492, 493, 495, 609, 617, 693]}, "(0, 0, ζ)": {"ζ = 0": [0, 0, 0, 73, 119, 139, 150, 156, 156, 237, 260, 296, 325, 326, 339, 399, 423, 460, 473, 500, 505, 610, 640, 676], "ζ = 1/8*": [22, 42, 59, 100, 117, 139, 155, 184, 198, 233, 281, 310, 325, 332, 361, 397, 415, 462, 467, 500, 521, 592, 653, 660], "ζ = 1/4": [46, 78, 83, 117, 139, 149, 154, 223, 237, 281, 282, 313, 337, 354, 397, 404, 421, 451, 461, 490, 549, 557, 622, 666], "ζ = 3/8*": [71, 92, 99, 138, 140, 155, 191, 207, 261, 277, 292, 347, 348, 377, 410, 411, 429, 436, 445, 470, 510, 582, 590, 664], "ζ = 1/2": [84, 98, 101, 136, 157, 158, 196, 224, 250, 282, 290, 350, 357, 382, 400, 420, 421, 429, 441, 454, 507, 570, 598, 658]}}, "density_of_states": {"bin_width_cm-1": 40, "percent_of_modes": [0, 5, 11, 10, 4, 5, 7, 8, 9, 6, 6, 9, 5, 3, 5, 3, 5, 0]}, "mean_frequency_cm-1": 325, "mean_frequency_by_element_cm-1": {"Mg": 291, "Au": 137, "O": 435}, "debye_temperature_of_the_mean_frequency_K": 623, "widest_gap_cm-1": 0, "zero_point_energy_meV_per_atom": 60.4, "vibrational_free_energy_meV_per_atom": {"50 K": 60, "100 K": 58, "200 K": 48, "298 K": 30, "600 K": -63, "1000 K": -243}, "vibrational_entropy_J_per_K_mol_atoms": {"50 K": 1.7, "100 K": 5.7, "200 K": 14.2, "298 K": 21.4, "600 K": 36.7, "1000 K": 48.9}, "isochoric_heat_capacity_J_per_K_mol_atoms": {"50 K": 3.5, "100 K": 8.5, "200 K": 16.0, "298 K": 19.8, "600 K": 23.4, "1000 K": 24.4}, "isochoric_specific_heat_at_298_K_J_per_g_K": 0.313, "mean_on_site_force_constant_N_per_m": {"Mg": 138, "Au": 346, "O": 197}, "rms_displacement_along_one_axis_at_298_K_Å": {"Mg": 0.083, "Au": 0.067, "O": 0.077}, "rms_displacement_along_one_axis_at_0_K_Å": {"Mg": 0.053, "Au": 0.029, "O": 0.054}, "rms_displacement_by_axis_at_298_K_Å": {"Mg": {"a": 0.08, "b": 0.083, "c": 0.085}, "Au": {"a": 0.064, "b": 0.062, "c": 0.073}, "O": {"a": 0.084, "b": 0.069, "c": 0.078}}}, "structure": {"cell": {"a": 5.648, "b": 11.21, "c": 3.03}, "sites": [["Mg", "4e", 0.25, 0.25, 0], ["Au", "2c", 0.5, 0, 0.5], ["Au", "2d", 0, 0, 0.5], ["O", "4i", 0, 0.1175, 0], ["O", "4j", 0, 0.3126, 0.5]], "relaxed_in": "r²SCAN", "starting_structure": "a calculated one from the Materials Project"}, "ground_state": {"method": "r²SCAN", "program": "dft", "energy_above_hull_meV_per_atom": 66, "magnetic_order": "none"}, "notes_on_the_results": {"notes": ["The zone's boundary is listed only where a wave doubles the cell. The softest mode there has 81% of its kinetic energy on Au and 14% on O, and moves the atoms mostly along c. Au moves furthest.", "The spectrum has no gap wider than 6 cm⁻¹.", "It's calculated as a metal, without LO–TO splitting, so if the real crystal has a gap, the top of each band of modes may be too low.", "The remaining notes are on the crystal's structure and ground state.", "The ground state's bands, in r²SCAN, touch or overlap only slightly, and that functional can close a real gap."]}, "run_times": {"this_property": ["r²SCAN single point (8 atoms, 960 k-points): 21 s on 4 vCPUs (Intel Xeon).", "r²SCAN single point, 54 runs: from 17 s (8 atoms, 960 k-points) to 1.7 min (32 atoms, 240 k-points) on 16 vCPUs (AMD EPYC), summing to 39 min.", "phonopy, phonon spectrum and thermal properties from given force constants (8 atoms): 2 s on 4 vCPUs (AMD EPYC).", "phonopy, phonon density of states from given force constants (8 atoms): 2 s on 4 vCPUs (AMD EPYC).", "phonopy, phonon dispersion from given force constants (8 atoms): 1 s on 4 vCPUs (AMD EPYC).", "Together these used 10 vCPU-hours."]}}